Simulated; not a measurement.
{"fragment": "AlH(CH3)Cl", "formula": "AlCH4Cl", "face": "RuAl(110)", "about": "Part of a network of reactions for the thermal atomic layer deposition of RuAl on itself. The slab was cut from the crystal at rev-vdW-DF2's lattice (a = 2.993 Å), and is 6.3 Å thick, with its lowest 50% of atoms held and Al and Ru outermost. In rev-vdW-DF2 its surface energy is 42% above that of the lowest face that was tried, (100), at chemical potentials midway between those of the film's equilibria with its two neighbouring solids. In rev-vdW-DF2's tests of this slab with Cl, CO and an adatom, a finer k-mesh than the energies' moved an energy of adsorption by up to 0.007 eV (0.4%), a wider cell (where the site was the same) by 0.01 eV (0.6%), and more held layers by 0.05 eV (2.7%), where the percentages are of those energies' mean size. The clean slab has no moment in rev-vdW-DF2, but r²SCAN+rVV10 has a magnetic state that is 1 meV an atom lower, which isn't used.", "method": "Plane-wave PAW DFT. rev-vdW-DF2 made the structures and vibrations, from starts that learned potentials proposed, and r²SCAN+rVV10, optB88-vdW and RPBE are single points on those structures. optB88-vdW is close kin to rev-vdW-DF2, so their agreement shows little, and RPBE has no dispersion, so it binds large fragments too weakly. A star marks what is adsorbed. Each fragment is alone in its cell on a clean face, where a film that grows is crowded and rough. Energies are electronic, with no zero-point energy unless they say so. The slab is Al32Ru32, with its lowest 32 atoms held, in a cell of 1.01 nm² by 25 Å, with a dipole correction. Its k-mesh is 2×2 shifted for structures and 3×3 for energies, which are extrapolated from a Gaussian smearing of 0.2 eV. Each energy had a search for lower electronic states. rev-vdW-DF2's also tested for a magnet, and the other methods have spin only where it found one. Free molecules and solids were relaxed in rev-vdW-DF2 too, in cells and meshes of their own, and each method has one cutoff for them and the slab. Atoms count as bonded within 1.22 times the sum of their covalent radii plus 0.1 Å, and hollows of different stacking aren't told apart. Wavenumbers are with the slab held still, so by the reduced mass the stretch of a bond to one of its atoms is too low, by up to about half where that atom is much the lighter.", "search": "The learned potential PET-MAD relaxed 112 starts, which were made by docking it at random sites. It then tried 64 changes to the lowest. Another learned potential relaxed 144 more starts. DFT relaxed 4 of the proposed structures.", "known_errors": ["Against 9 binding energies of H, O and small molecules on Ru, Rh and Ir, derived from measurements, the mean absolute error was 0.33 eV (29% of the mean size) in rev-vdW-DF2, 0.49 (43%) in r²SCAN+rVV10, 0.33 (29%) in optB88-vdW and 0.29 (25%) in RPBE. In rev-vdW-DF2, all of them were too strong. RPBE's error is mostly that of NH₃ and two alkanes, which it binds too weakly or not at all. In rev-vdW-DF2, 7 differences between them of over 0.2 eV (0.61 on average) were 25% off, and 100% had the right sign. So rev-vdW-DF2 missed our pass mark (0.2 eV and 25%, with differences under 50% off and 85% right in sign). Trends between faces are barely tested. No measured case had a halogen, a precursor or a large ligand, or was on Mo or a compound.", "In all 26 whole reactions that were checked against tabulated enthalpies (of metal halides, carbonyls and RuO₄), all four methods put the way from the gaseous precursor to the film too far uphill, by a mean 1.6 to 1.9 eV a molecule (47% to 57% of the mean size). Their spread doesn't show this error, and how it's shared among the steps is unknown.", "A random 75 early fragments were searched again, about three times as hard and from another seed. In rev-vdW-DF2 that found a state over 0.1 eV lower (3% of a mean formation energy) in 6 of them, by at most 0.8 eV. The larger ones among them had had about 50 to 65 starts on PET-MAD, where later ones have 112."], "first_starts_that_became_something_else_on_PET-MAD": {"AlH(CH3)* + Cl*": 33, "Al(CH3)Cl* + H*": 8, "Al(CH3)* + Cl* + H*": 4, "AlCl* + CH3* + H*": 1, "others": 1}, "adsorption_energy_eV": {"reaction": "AlH(CH3)Cl(g) → AlH(CH3)Cl*", "rev-vdW-DF2": -2.92, "r²SCAN+rVV10": -3.28, "optB88-vdW": -2.82, "RPBE": -2.11, "range": "1.17 eV, 42% of their mean size (0.46 eV without RPBE)", "signs": "agree"}, "formation_energy_eV": {"reaction": "Al(solid) + CH4(g) + HCl(g) → AlH(CH3)Cl* + 0.5 H2(g)", "rev-vdW-DF2": -2.94, "r²SCAN+rVV10": -3.23, "optB88-vdW": -3.06, "RPBE": -2.1, "range": "1.13 eV, 40% of their mean size (0.29 eV without RPBE)", "signs": "agree"}, "desorption": {"about": "Whole, by detailed balance with an ideal gas, assuming that every collision sticks with no barrier, on 15 sites a nm². It may react sooner. The adsorbate's atoms vibrate harmonically on a rigid slab, with imaginary modes and those under 50 cm⁻¹ raised to that, which understates the entropy of what is loosely bound.", "°C": [200, 300, 400], "rev-vdW-DF2_zero_point_change_on_adsorbing_eV": 0.02, "free_energy_of_adsorption_at_10_Pa_eV": {"rev-vdW-DF2": [-1.61, -1.35, -1.09], "r²SCAN+rVV10": [-1.97, -1.71, -1.46], "optB88-vdW": [-1.52, -1.26, -1.0], "RPBE": [-0.8, -0.54, -0.29]}, "log10_rate_constant_per_s": {"rev-vdW-DF2": [-13.2, -7.9, -4.3], "r²SCAN+rVV10": [-17.1, -11.1, -7.0], "optB88-vdW": [-12.2, -7.1, -3.6], "RPBE": [-4.6, -0.9, 1.7], "range": [12.5, 10.2, 8.7], "range_without_RPBE": [4.9, 4.0, 3.4]}}, "in_rev-vdW-DF2": {"bonded": "Al to 1 Al and 2 Ru; Cl to 1 Ru; H to 1 Ru", "bonds_to_the_slab_Å": {"Al1–Ru(s)": [2.46, 2.74], "Al1–Al(s)": [2.78], "Cl6–Ru(s)": [2.57], "H7–Ru(s)": [1.69]}, "own_bonds_Å": {"Al1–C2": 1.96, "C2–H3": 1.1, "C2–H4": 1.1, "C2–H5": 1.1, "Al1–Cl6": 2.26, "Al1–H7": 1.92}, "bader_charge_e": 0.2, "bader_charges_e": {"Al1": 2.04, "C2": -0.72, "H3": 0.01, "H4": 0.0, "H5": 0.01, "Cl6": -0.73, "H7": -0.4}, "work_function_eV": {"clean": 4.91, "with_it": 4.91}, "d_band_centre_of_the_bonded_atoms_when_clean_eV": -0.83, "largest_move_of_a_slab_atom_Å": 0.16, "wavenumbers_cm-1": "46 53 76 102 128 168 174 241 308 353 620 630 671 740 1173 1394 1396 1678 2930 3003 3013", "poses_and_their_eV_above_it_on_the_structures_mesh": [["Al to 1 Al and 2 Ru; Cl to 1 Ru; H to 1 Ru", 0.0], ["Al to 1 Al and 2 Ru; H to 1 Ru", 0.2]], "structure_Å": "Al1 0.00 0.00 2.14; C2 -0.76 0.89 3.71; H3 -0.13 0.73 4.60; H4 -0.85 1.97 3.54; H5 -1.76 0.49 3.94; Cl6 -0.10 -2.22 2.57; H7 1.66 0.85 1.70; Al(s) -1.50 0.75 -0.08; Ru(s) 1.14 0.79 0.10; Ru(s) -0.68 -1.72 0.12"}, "run_times": ["a search for a fragment's poses with the learned potential PET-MAD (71 atoms): 251 s on 16 vCPUs (AMD EPYC).", "relaxations with a learned potential, and not DFT (71 atoms): 12 s on one shared H100.", "rev-vdW-DF2 relaxation of a slab, 5 runs (64 to 71 atoms): 22 to 145 s each on 16 vCPUs (AMD EPYC, Intel Xeon).", "rev-vdW-DF2 single point on a slab, with a search for lower electronic states, 3 runs (64 to 71 atoms): 15 to 993 s each on 16 vCPUs (AMD EPYC, Intel Xeon).", "r²SCAN+rVV10 single point on a slab, with a search for lower electronic states, 2 runs (64 to 71 atoms): 131 to 202 s each on 16 vCPUs (Intel Xeon).", "optB88-vdW single point on a slab, with a search for lower electronic states, 2 runs (64 to 71 atoms): 29 to 34 s each on 16 vCPUs (AMD EPYC).", "RPBE single point on a slab, with a search for lower electronic states, 2 runs (64 to 71 atoms): 24 s each on 16 vCPUs (AMD EPYC).", "rev-vdW-DF2 force constants of an adsorbate by finite differences in the DFT code, 2 runs (71 atoms): 180 to 510 s each on 16 vCPUs (AMD EPYC, Intel Xeon)."]}